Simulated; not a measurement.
{"formula": "CoS2", "space_group": "Pa-3", "property": "the elastic constants, and the bulk, shear and Young's moduli", "method": {"name": "small strains, starting from the crystal as relaxed in vdW-DF3-opt2", "program": "VASP 6.6.1", "run_in": "vdW-DF3-opt2", "as_run": ["VASP strained the relaxed crystal, in vdW-DF3-opt2."], "in_general": "The cell is strained slightly along each independent direction, its atoms are relaxed, and the elastic constants are read from the stresses, in the ground state's own method and magnetic order. The moduli are Hill's means for a dense polycrystal at 0 K. They say how a perfect crystal gives at first, and nothing of when it yields or breaks. Our DFT code, VASP or ABINIT gives the forces and stresses, and our own scripts fit the constants to them. Outside our DFT code they also relax the atoms, and they correct VASP's stress for its cutoff.", "caveats": ["The ground state's runs didn't search the filling of the open d or f shell, so a state of lower energy, perhaps with a gap, may have been missed."]}, "notes": ["VASP strained the relaxed crystal, in vdW-DF3-opt2."], "structure": {"cell": {"a": 5.466}, "sites": [["Co", "4a", 0, 0, 0], ["S", "8c", 0.3846, 0.3846, 0.3846]], "relaxed_in": "vdW-DF3-opt2", "starting_structure": "a measured one from the Crystallography Open Database"}, "values": {"bulk_modulus_in_GPa": 121, "shear_modulus_in_GPa": 81, "Young's_modulus_in_GPa": 199}, "notes_on_the_results": {"notes": ["Elastic constants in GPa (atoms relaxed under strains of about 2%): C₁₁ = 238, C₁₂ = 63.2, C₄₄ = 77.3.", "A polycrystal, by Hill's mean: bulk modulus 121 GPa, shear modulus 81.2 GPa, Young's modulus 199 GPa, Poisson's ratio 0.23."]}, "run_times": {"this_calculation": ["The learned potential PET-OMat, finite-difference Hessian to precondition DFT's relaxation, 3 runs (12 atoms): 10 to 12 s each on 4 vCPUs (AMD EPYC), summing to 32 s.", "VASP, vdW-DF3-opt2 relaxation in a fixed cell for the elastic constants, 3 runs (12 atoms, 11×11×11 k-mesh, spin-polarised): from 10 min to 1.7 h (both of those: 3 steps) on 16 vCPUs, summing to 3.5 h.", "Together these used 56 vCPU-hours."]}}